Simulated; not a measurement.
{"formula": "CeSn3", "space_group": "Pm-3m", "property": "the elastic constants, and the bulk, shear and Young's moduli", "method": {"name": "small strains, starting from the crystal as relaxed in optB86b-vdW", "program": "VASP 6.6.1", "run_in": "optB86b-vdW", "as_run": ["VASP strained the relaxed crystal, in optB86b-vdW."], "in_general": "The cell is strained slightly along each independent direction, its atoms are relaxed, and the elastic constants are read from the stresses, in the ground state's own method and magnetic order. The moduli are Hill's means for a dense polycrystal at 0 K. They say how a perfect crystal gives at first, and nothing of when it yields or breaks. Our DFT code, VASP or ABINIT gives the forces and stresses, and our own scripts fit the constants to them. Outside our DFT code they also relax the atoms, and they correct VASP's stress for its cutoff."}, "notes": ["VASP strained the relaxed crystal, in optB86b-vdW."], "structure": {"cell": {"a": 4.69}, "sites": [["Ce", "1a", 0, 0, 0], ["Sn", "3c", 0, 0.5, 0.5]], "relaxed_in": "optB86b-vdW", "starting_structure": "a measured one from the Crystallography Open Database"}, "values": {"bulk_modulus_in_GPa": 63, "shear_modulus_in_GPa": 35, "Young's_modulus_in_GPa": 89}, "notes_on_the_results": {"notes": ["Elastic constants in GPa (atoms relaxed under strains of about 2%): C₁₁ = 94.0, C₁₂ = 46.9, C₄₄ = 46.0.", "A polycrystal, by Hill's mean: bulk modulus 62.6 GPa, shear modulus 35.2 GPa, Young's modulus 88.9 GPa, Poisson's ratio 0.26."]}, "run_times": {"this_calculation": ["The learned potential PET-OMat, finite-difference Hessian to precondition DFT's relaxation, 3 runs (8 atoms): 1 s each on 4 vCPUs (AMD EPYC), summing to 3 s.", "VASP, optB86b-vdW relaxation in a fixed cell for the elastic constants, 3 runs (8 atoms, 10×10×10 k-mesh, spin-polarised, 1 step): 5.2 to 15 min each on 16 vCPUs, summing to 35 min.", "Together these used 9.4 vCPU-hours."]}}